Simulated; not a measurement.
{"formula": "SrO2", "space_group": "P4_2/mnm", "property": "Bader charges", "method": {"name": "r²SCAN, with Bader's analysis of the density", "program": "our DFT code", "known_error": "In our tests on over 100 crystals, our DFT code's and VASP's mean charges of an element differed by 0.01 e in the median, and by about 0.3 e at most, in perchlorates, where our DFT code's match a calculation with all the electrons."}, "notes": ["A Bader charge is not an oxidation state: in a salt it's usually smaller, and in an alloy it also counts how the atoms share the space.", "Our own script averages the atoms' charges, and gives any maximum of the density on a bond between two like atoms of a non-metal or metalloid to those atoms.", "The remaining notes are on the crystal's structure and ground state.", "The gap in r²SCAN is typically 20 to 30% too narrow, by our tests."], "caution": "The crystal's structure or ground state is in some doubt; see the notes after the results.", "values": {"mean_charges_e": {"Sr": 1.64, "O": -0.82}, "mean_basin_volumes_Å3": {"Sr": 16.7, "O": 14.5}}, "structure": {"cell": {"a": 4.335, "c": 4.87}, "sites": [["Sr", "2a", 0, 0, 0], ["O", "4f", 0.381, 0.381, 0]], "relaxed_in": "r²SCAN", "starting_structure": "a calculated one from the Open Quantum Materials Database"}, "ground_state": {"method": "r²SCAN", "program": "our DFT code", "energy_above_hull_meV_per_atom": 84, "magnetic_order": "none"}, "notes_on_the_results": {"notes": ["The remaining notes are on the crystal's structure and ground state.", "The crystal lies 84 meV per atom above another structure of this formula, one from OQMD in space group C2/c.", "Another structure of this formula, a measured one (COD 1010114) in space group I4/mmm, lies 74 meV per atom below the crystal."]}, "run_times": {"this_property": ["Our DFT code, r²SCAN single point with Bader charges (6 atoms, 392 k-points): 4 s on 4 vCPUs (AMD EPYC)."]}}